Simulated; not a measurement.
{"series": "XPS lines: F on the dangling bonds in a stack of SiO₂ on the polar faces of Al₀.₂₅Ga₀.₇₅N", "what_changes": "the site. The atom with the hole differs too, as each member says", "about": "These values are gathered from the members' own records, and the series may have further members that aren't given here. A pair of members is compared in the methods that have both. The methods disagree on it if two put it in opposite orders, each by more than any stated margin, and it's otherwise too close to tell if one is within that margin. Signs are counted likewise. A percentage is null where the mean size is within the margin. Agreement between methods doesn't show that they're right.", "quantities": [{"quantity": "the added atom's F 1s binding energy from the valence edge of Al₀.₂₅Ga₀.₇₅N, in eV, with the defect in charge 0", "methods_and_checks": ["XPS binding energies by ΔSCF in VASP 6.6.1, with plane waves to 420 eV and PAW potentials, in the screened hybrid HSE06, the meta-GGA r²SCAN and the GGA PBEsol, each self-consistent. A binding energy is the total energy with one core electron taken from one atom, less the ground state's, with the atoms held. The valence electrons relax about the hole. The hole is spherical and has no spin, and the other core electrons are frozen, so there are no multiplets, spin–orbit splittings, satellites or widths. The structures were relaxed beforehand in our DFT code's HSE06. The runs have the one k-point (¼, ¼, ¼). The electron leaves the cell, and the hole's periodic images are removed by this study's own solution of Komsa and Pasquarello's model, with the layers' calculated optical permittivities. That leaves a lone hole at its nearest interface, with the thick layer on each side going on for ever, and with any layer of under 8.5 Å between them as it is. No layer has free carriers. The defect has the lowest form that a search found near its site, from starts that were built by rule or proposed by learned potentials. It's named as it was built, and its bonds show what it became. Only a few of the added and near atoms have a hole. Most near ones were picked for a bond to an added atom or for the largest change of their potential in our DFT code, so they aren't typical. Each charge has the spin that a search for lower electronic states found in our DFT code, and keeps it with the hole. Of the charges that stayed at the defect, those given are up to three that HSE06 has lowest as the Fermi level crosses the gap of Al₀.₂₅Ga₀.₇₅N, with the one at its top, and the neutral one of a bare O vacancy. None under −4 was tried, and those over +4 only for some impurities and added protons. The defect's own images are removed by that model too, with static permittivities, and its cell is lined up with the clean stack at the far atoms. Each binding energy is calculated as a difference from the same line in a gas, and put on an absolute scale by the measured F 1s at 694.23 eV in HF (as given in Huang, J. Chem. Theory Comput., 20, 7990, 2024). A shift uses no measured value. The valence edge of Al₀.₂₅Ga₀.₇₅N is its bulk's, at the layer's middle in the clean stack, in each functional's own bands, and a crystal's includes spin–orbit coupling. Its distance from this cell's last filled level is our DFT code's, with r²SCAN's for PBEsol. A measurement from the Fermi level is higher by that level's height over the edge. Against measurements, this study's HSE06 values (r²SCAN's at metals) were off on average by 0.32 eV (28.4%) in 55 shifts of atoms at interfaces or defects (with the right sign in 50 of the 51 of 0.3 eV or more), 0.33 eV (12.1%) in 16 shifts between layers (with the right sign in 16 of the 16 of 0.3 eV or more) and 0.42 eV (42% of a typical shift of 1 eV) in 38 lines counted from another element's or from a metal's Fermi level. Our marks are 25% with nine right signs in ten for each of the first two groups, and 0.5 eV for the third. By those, the first misses. Without GeO₂'s values, whose miss led us to change Ge's PAW file, the first group was 0.29 eV (26.6%) off, and the first misses. 49 more measured values have no calculated one. A measured peak's assignment to a bonding is itself often inferred, and some were measured on another shell, as Ga's and Ge's 3d. As a test of the frozen core, HSE06's shifts between gas molecules were set against all-electron ΔSCF in PySCF: F 1s was, on average over 9 shifts, 0.05 eV (3%) off, mostly too large. Each value is one atom's, in one small model, and atoms of one bonding differ by a few tenths of an eV in a glass. The core is frozen but for the hole."], "members": [{"member": "a dangling bond on Ga, backed by three N, with F (built at H155), at interface 1: F267, added, with bonds to one Al", "note": "With the defect in charge 0, the defect has rebonded, and left the site at which it was built; the passivant has left the defect's own atoms, and bonds to Al141.", "HSE06": 681.83, "r²SCAN": 682.5, "PBEsol": 682.72}, {"member": "a dangling bond on Ga, backed by three N, with F (built at H156), 0.2 Å into the Al₀.₂₅Ga₀.₇₅N from interface 1: F267, added, with bonds to two Ga", "HSE06": 682.11, "r²SCAN": 682.78, "PBEsol": 683.03}], "agreement": {"margin": 0.1, "all methods": {"on_each_member's_sign": {"agree": 2, "disagree": 0}, "on_each_pair's_order": {"agree": 1, "disagree": 0}}, "r²SCAN against HSE06": {"on_each_member's_sign": {"agree": 2, "disagree": 0}, "on_each_pair's_order": {"agree": 1, "disagree": 0}, "mean_difference": 0.67, "mean_absolute_difference_as_percent_of_the_mean_size": 0.1, "mean_absolute_difference_in_changes_between_members_as_percent_of_their_mean_size": 0.0}, "PBEsol against HSE06": {"on_each_member's_sign": {"agree": 2, "disagree": 0}, "on_each_pair's_order": {"agree": 1, "disagree": 0}, "mean_difference": 0.905, "mean_absolute_difference_as_percent_of_the_mean_size": 0.1, "mean_absolute_difference_in_changes_between_members_as_percent_of_their_mean_size": 10.7}}}, {"quantity": "the change that the defect makes in an atom's Ga 2p binding energy, in eV, with the defect in charge 0", "methods_and_checks": ["XPS binding energies by ΔSCF in VASP 6.6.1, with plane waves to 420 eV and PAW potentials, in the screened hybrid HSE06, the meta-GGA r²SCAN and the GGA PBEsol, each self-consistent. A binding energy is the total energy with one core electron taken from one atom, less the ground state's, with the atoms held. The valence electrons relax about the hole. The hole is spherical and has no spin, and the other core electrons are frozen, so there are no multiplets, spin–orbit splittings, satellites or widths. The structures were relaxed beforehand in our DFT code's HSE06. The runs have the one k-point (¼, ¼, ¼). The electron leaves the cell, and the hole's periodic images are removed by this study's own solution of Komsa and Pasquarello's model, with the layers' calculated optical permittivities. That leaves a lone hole at its nearest interface, with the thick layer on each side going on for ever, and with any layer of under 8.5 Å between them as it is. No layer has free carriers. The defect has the lowest form that a search found near its site, from starts that were built by rule or proposed by learned potentials. It's named as it was built, and its bonds show what it became. Only a few of the added and near atoms have a hole. Most near ones were picked for a bond to an added atom or for the largest change of their potential in our DFT code, so they aren't typical. Each charge has the spin that a search for lower electronic states found in our DFT code, and keeps it with the hole. Of the charges that stayed at the defect, those given are up to three that HSE06 has lowest as the Fermi level crosses the gap of Al₀.₂₅Ga₀.₇₅N, with the one at its top, and the neutral one of a bare O vacancy. None under −4 was tried, and those over +4 only for some impurities and added protons. The defect's own images are removed by that model too, with static permittivities, and its cell is lined up with the clean stack at the far atoms. Each binding energy is calculated as a difference from the same line in a gas. A shift uses no measured value. The valence edge of Al₀.₂₅Ga₀.₇₅N is its bulk's, at the layer's middle in the clean stack, in each functional's own bands, and a crystal's includes spin–orbit coupling. Its distance from this cell's last filled level is our DFT code's, with r²SCAN's for PBEsol. A measurement from the Fermi level is higher by that level's height over the edge. Against measurements, this study's HSE06 values (r²SCAN's at metals) were off on average by 0.32 eV (28.4%) in 55 shifts of atoms at interfaces or defects (with the right sign in 50 of the 51 of 0.3 eV or more), 0.33 eV (12.1%) in 16 shifts between layers (with the right sign in 16 of the 16 of 0.3 eV or more) and 0.42 eV (42% of a typical shift of 1 eV) in 38 lines counted from another element's or from a metal's Fermi level. Our marks are 25% with nine right signs in ten for each of the first two groups, and 0.5 eV for the third. By those, the first misses. Without GeO₂'s values, whose miss led us to change Ge's PAW file, the first group was 0.29 eV (26.6%) off, and the first misses. 49 more measured values have no calculated one. A measured peak's assignment to a bonding is itself often inferred, and some were measured on another shell, as Ga's and Ge's 3d. Of the shifts in the first two groups, Ga's 6 were 0.39 eV (55%) off, too small. As a test of the frozen core, HSE06's shifts between gas molecules were set against all-electron ΔSCF in PySCF: Ga 2p was, on average over 2 shifts, 0.08 eV (5%) too large. Each value is one atom's, in one small model, and atoms of one bonding differ by a few tenths of an eV in a glass. The core is frozen but for the hole."], "members": [{"member": "a dangling bond on Ga, backed by three N, with F (built at H155), at interface 1: Ga149, 1.6 Å from the defect's centre, with bonds to three N and one O", "note": "With the defect in charge 0, the defect has rebonded, and left the site at which it was built; the passivant has left the defect's own atoms, and bonds to Al141.", "HSE06": 1.05, "r²SCAN": 0.95, "PBEsol": 0.92}, {"member": "a dangling bond on Ga, backed by three N, with F (built at H156), 0.2 Å into the Al₀.₂₅Ga₀.₇₅N from interface 1: Ga138, bonded to the added F, with bonds to three N and one F", "HSE06": 1.13, "r²SCAN": 1.04, "PBEsol": 0.99}], "agreement": {"margin": 0.1, "all methods": {"on_each_member's_sign": {"agree": 2, "disagree": 0}, "on_each_pair's_order": {"agree": 0, "disagree": 0, "too_close_to_tell": 1}}, "r²SCAN against HSE06": {"on_each_member's_sign": {"agree": 2, "disagree": 0}, "on_each_pair's_order": {"agree": 0, "disagree": 0, "too_close_to_tell": 1}, "mean_difference": -0.095, "mean_absolute_difference_as_percent_of_the_mean_size": 8.7, "mean_absolute_difference_in_changes_between_members_as_percent_of_their_mean_size": null}, "PBEsol against HSE06": {"on_each_member's_sign": {"agree": 2, "disagree": 0}, "on_each_pair's_order": {"agree": 0, "disagree": 0, "too_close_to_tell": 1}, "mean_difference": -0.135, "mean_absolute_difference_as_percent_of_the_mean_size": 12.4, "mean_absolute_difference_in_changes_between_members_as_percent_of_their_mean_size": null}}}]}